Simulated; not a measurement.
{"formula": "Y6Pt13Al4", "space_group": "Im-3m", "property": "Bader charges", "method": {"name": "r²SCAN, with Bader's analysis of the density", "program": "our DFT code", "known_error": "In our tests on over 100 crystals, our DFT code's and VASP's mean charges of an element differed by 0.01 e in the median, and by about 0.3 e at most, in perchlorates, where our DFT code's match a calculation with all the electrons."}, "notes": ["Sites are numbered by element in the order of the structure's list, and are given only where an element's atoms differ by 0.05 e or more.", "A Bader charge is not an oxidation state: in a salt it's usually smaller, and in an alloy it also counts how the atoms share the space.", "Our own script averages the atoms' charges, and gives any maximum of the density on a bond between two like atoms of a non-metal or metalloid to those atoms.", "Electrons between the atoms, as in an electride, count as an atom's unless the density has a maximum there.", "The values leave out spin–orbit coupling."], "structure": {"cell": {"a": 9.486}, "sites": [["Y", "12e", 0.3005, 0, 0], ["Pt", "2a", 0, 0, 0], ["Pt", "24h", 0, 0.3204, 0.3204], ["Al", "8c", 0.25, 0.25, 0.25]], "relaxed_in": "r²SCAN", "starting_structure": "a measured one from the Crystallography Open Database"}, "values": {"mean_charges_e": {"Y": 1.83, "Pt": -1.45, "Al": 1.99}, "charges_of_unlike_sites_e": {"Pt1": -2.12, "Pt2": -1.4}, "mean_basin_volumes_Å3": {"Y": 14.4, "Pt": 24.1, "Al": 6.7}}, "ground_state": {"method": "r²SCAN", "program": "our DFT code", "energy_above_hull_meV_per_atom": 0, "magnetic_order": "none"}, "run_times": {"this_property": ["Our DFT code, r²SCAN single point with Bader charges (23 atoms, 6×6×6 k-mesh): 55 s on 4 vCPUs (AMD EPYC)."]}}